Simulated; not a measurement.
{"material": "RuAl(110) on ZrO₂(111) (baddeleyite structure)", "family": "metal films on oxides and halides", "design": {"metal": "RuAl(110)", "substrate": "ZrO2(111)"}, "interface": "RuAl(110) on ZrO₂(111) (baddeleyite structure)", "metal_structure": "caesium chloride", "model": "A clean film on a clean face, at 0 K. It is strained to a common cell with at least six of its atoms to a layer, and never to a smaller one or a multiple of that, even where the two lattices match, so it usually meets the face at many different sites. The work of adhesion is the work to part them, or twice the metal's surface energy if that is less. The contact angle follows from it by the Young–Dupré equation.", "method": "r²SCAN+rVV10 with PAW at 450 eV, in the DFT code. The learned potential PET-MAD searched for the face's reconstruction and the film's placing, and DFT relaxed the lowest that it found, with the ceramic's lower half held and the film's outer layers rigid. There is no dipole correction. Each material's crystal and surface energy, and an insulator's band edges, were calculated once beforehand, and aren't among this design's timed runs.", "check_against_measurements": {"summary": "The work of adhesion was compared with published wetting, mostly read at second hand (Harding 1970, Ogino 1973, Li 1992, Gladkikh 2015, and others). Nearly all is of liquid drops, whose works were divided by 0.78, the median ratio of the liquids' measured tensions to the calculated surface energies. On 46 pairs, changes were 0.73 J/m² off, against 0.84 for predicting none, but changes of substrate alone were no better than predicting none, and Fe, Co and Ni on silica came out about 1 J/m² too low. So the least change is supported only for a change of metal. A single contact angle, fitted to all pairs, does better, at 0.60. Pairs that reacted in the laboratory were left out, though some are allowed here, such as Ti on MgO. The angle was not scored, and the height and the barrier are unchecked. Three pairs that were found later, on Y₂O₃ and BaTiO₃, were missed by 0.4 to 0.6 J/m², and leave those figures nearly as they are. Only 16 of the listed crystals were compared, so the rest are unchecked, as are films of Sb, Bi and compounds.", "properties": {"work of adhesion": {"bar": "missed, with an error in a change of 0.73 J/m² where at most 0.45 was allowed, and 73% of signs right where 80% were needed", "least_change_taken_as_resolved": "0.8 J/m²"}}, "failed": {"a work of adhesion's change between two substrates": "an error in a change of 0.68 J/m², against a bar of 0.45 and 0.60 for predicting no change"}}, "warnings": ["The film is perfectly ordered, and none of its elements is let gather at a face. Its contact angle is only formal."], "work_of_adhesion_J_per_m2": 1.54, "work_to_part_J_per_m2": 1.54, "work_to_part_before_sides_relax_J_per_m2": 1.95, "work_to_part_by_PET_MAD_J_per_m2": 1.18, "given_back_as_sides_relax_J_per_m2": {"film": 0.27, "ceramic": 0.15}, "contact_angle_degrees": 115, "metal_surface_energy_J_per_m2": 2.7, "ceramic_surface_energy_mean_of_both_faces_J_per_m2": 1.57, "first_layer_above_highest_ceramic_atom_angstrom": 2.0, "first_layer_to_nearest_ceramic_atom": {"Al–O": {"least_angstrom": 2.82, "mean_angstrom": 3.12, "film_atoms": 4, "film_atoms_near_the_least": 2, "near_means_within_angstrom": 0.35}, "Al–Zr": {"least_angstrom": 3.15, "mean_angstrom": 3.31, "film_atoms": 4, "film_atoms_near_the_least": 4, "near_means_within_angstrom": 0.35}, "Ru–O": {"least_angstrom": 2.01, "mean_angstrom": 2.14, "film_atoms": 4, "film_atoms_near_the_least": 4, "near_means_within_angstrom": 0.35}, "Ru–Zr": {"least_angstrom": 3.1, "mean_angstrom": 3.24, "film_atoms": 4, "film_atoms_near_the_least": 4, "near_means_within_angstrom": 0.35}}, "in_the_top_angstrom_of_a_cell_of_the_bare_face": "4 O and 1 Zr", "area_angstrom2": 49.4, "film_principal_strains": [0.0466, -0.0582], "angle_as_laid_between_film_shortest_in_plane_bond_and_face_shortest_repeat_degrees": 19.7, "k_mesh": [4, 4, 1], "electron_barrier_with_HSE06_edges_eV": 1.66, "ceramic_HSE06_gap_on_its_mesh_eV": 5.23, "barrier_range_over_the_middle_atoms_eV": 0.82, "barrier_definition": "The bulk's HSE06 conduction edge, lined up on the electrostatic potential at the slab's middle atoms, less the slab's r²SCAN+rVV10 Fermi level. The range is the span of those atoms' line-ups. That span is between single sites of a thin, relaxed slab, and isn't the mean's error. In 173 test designs the innermost atoms alone moved the mean by at most about 0.25 eV.", "bulk_HSE06_and_r2SCAN_edges_seconds_on_16_CPUs": 103, "crystals": ["ZrO₂ is indexed in P21/c, with a = 5.131 Å, b = 5.232 Å, c = 5.290 Å, β = 99.2°, as DFT relaxed it.", "RuAl is indexed in Pm-3m, with a = 2.977 Å, as DFT relaxed it. It started from the Crystallography Open Database's entry 1527371, which PET-MAD relaxed first."], "structure_relaxed_by_PET_MAD": {"cell_angstrom": [[7.328, 0.0, 0.0], [-3.144, 6.743, 0.0], [0.0, 0.0, 27.094]], "elements": ["O", "O", "O", "O", "Zr", "Zr", "Zr", "Zr", "O", "O", "O", "O", "O", "O", "O", "O", "Zr", "Zr", "Zr", "Zr", "O", "O", "O", "O", "O", "O", "O", "O", "Zr", "Zr", "Zr", "Zr", "O", "O", "O", "O", "Al", "Al", "Al", "Al", "Ru", "Ru", "Ru", "Ru", "Al", "Al", "Al", "Al", "Ru", "Ru", "Ru", "Ru", "Al", "Al", "Al", "Al", "Ru", "Ru", "Ru", "Ru", "Al", "Al", "Al", "Al", "Ru", "Ru", "Ru", "Ru"], "positions_angstrom": [[3.321, 3.567, 5.5], [-1.075, 2.902, 5.769], [1.007, 5.459, 5.839], [-2.502, 6.27, 6.024], [2.987, 5.273, 6.437], [-0.751, 4.881, 6.503], [4.346, 2.312, 6.693], [0.361, 1.599, 6.773], [5.783, 0.697, 7.093], [2.43, 1.574, 7.156], [4.626, 4.116, 7.619], [0.308, 3.471, 7.751], [-0.534, 5.826, 8.326], [2.45, 5.175, 8.499], [0.43, 0.945, 8.73], [4.364, 1.859, 8.908], [2.452, 0.882, 9.282], [5.877, 0.402, 9.359], [0.571, 4.445, 9.516], [4.028, 3.97, 9.642], [2.139, 2.976, 9.982], [-1.3, 3.954, 10.209], [0.869, 6.408, 10.396], [3.794, 5.756, 10.593], [6.216, 1.396, 11.165], [1.821, 0.716, 11.291], [4.045, 3.263, 11.712], [0.678, 4.148, 11.779], [-1.236, 3.198, 12.204], [2.145, 2.622, 12.146], [4.143, 6.708, 12.398], [0.311, 6.223, 12.43], [-1.597, 5.273, 12.829], [2.299, 6.188, 13.017], [0.325, 1.968, 13.152], [3.249, 1.288, 13.257], [7.624, 5.434, 15.475], [4.918, 7.197, 15.415], [7.173, 10.523, 15.338], [9.7, 8.896, 15.35], [9.905, 6.274, 15.066], [7.34, 7.956, 15.238], [5.338, 4.732, 14.928], [4.797, 9.71, 15.093], [8.666, 7.158, 17.36], [6.038, 8.864, 17.347], [11.284, 5.477, 17.317], [3.441, 10.534, 17.328], [8.954, 4.625, 17.391], [6.29, 6.321, 17.402], [8.42, 9.706, 17.37], [3.668, 8.01, 17.372], [7.62, 5.482, 19.489], [5.002, 7.168, 19.489], [7.094, 10.539, 19.489], [9.712, 8.853, 19.489], [9.975, 6.325, 19.489], [7.357, 8.01, 19.489], [5.265, 4.639, 19.489], [4.739, 9.696, 19.489], [8.666, 7.168, 21.594], [6.048, 8.853, 21.594], [11.284, 5.482, 21.594], [3.43, 10.539, 21.594], [8.929, 4.639, 21.594], [6.311, 6.325, 21.594], [8.403, 9.696, 21.594], [3.693, 8.01, 21.594]]}, "structure_relaxed_by_DFT": {"cell_angstrom": [[7.328, 0.0, 0.0], [-3.144, 6.743, 0.0], [0.0, 0.0, 27.094]], "elements": ["O", "O", "O", "O", "Zr", "Zr", "Zr", "Zr", "O", "O", "O", "O", "O", "O", "O", "O", "Zr", "Zr", "Zr", "Zr", "O", "O", "O", "O", "O", "O", "O", "O", "Zr", "Zr", "Zr", "Zr", "O", "O", "O", "O", "Al", "Al", "Al", "Al", "Ru", "Ru", "Ru", "Ru", "Al", "Al", "Al", "Al", "Ru", "Ru", "Ru", "Ru", "Al", "Al", "Al", "Al", "Ru", "Ru", "Ru", "Ru", "Al", "Al", "Al", "Al", "Ru", "Ru", "Ru", "Ru"], "positions_angstrom": [[3.321, 3.567, 5.5], [-1.075, 2.902, 5.769], [1.007, 5.459, 5.839], [-2.502, 6.27, 6.024], [2.987, 5.273, 6.437], [-0.751, 4.881, 6.503], [4.346, 2.312, 6.693], [0.361, 1.599, 6.773], [5.783, 0.697, 7.093], [2.43, 1.574, 7.156], [4.626, 4.116, 7.619], [0.308, 3.471, 7.751], [-0.534, 5.826, 8.326], [2.45, 5.175, 8.499], [0.43, 0.945, 8.73], [4.364, 1.859, 8.908], [2.452, 0.882, 9.282], [5.877, 0.402, 9.359], [0.571, 4.445, 9.516], [4.031, 3.971, 9.653], [2.138, 2.98, 9.984], [-1.303, 3.967, 10.199], [0.868, 6.407, 10.373], [3.787, 5.754, 10.583], [6.211, 1.408, 11.14], [1.822, 0.71, 11.273], [4.051, 3.261, 11.716], [0.672, 4.149, 11.77], [-1.228, 3.2, 12.2], [2.151, 2.619, 12.156], [4.135, 6.709, 12.384], [0.299, 6.221, 12.407], [-1.617, 5.283, 12.808], [2.277, 6.22, 12.958], [0.321, 1.963, 13.121], [3.229, 1.268, 13.236], [7.622, 5.415, 15.453], [4.952, 7.162, 15.438], [7.138, 10.551, 15.34], [9.72, 8.877, 15.368], [9.918, 6.311, 15.048], [7.355, 7.974, 15.242], [5.319, 4.674, 14.916], [4.793, 9.681, 15.069], [8.679, 7.152, 17.331], [6.033, 8.871, 17.325], [11.291, 5.464, 17.301], [3.443, 10.526, 17.314], [8.952, 4.633, 17.374], [6.306, 6.317, 17.386], [8.411, 9.696, 17.349], [3.68, 7.999, 17.371], [7.622, 5.475, 19.456], [5.004, 7.161, 19.456], [7.096, 10.533, 19.456], [9.714, 8.847, 19.456], [9.977, 6.318, 19.456], [7.359, 8.004, 19.456], [5.267, 4.632, 19.456], [4.741, 9.69, 19.456], [8.668, 7.161, 21.561], [6.05, 8.847, 21.561], [11.286, 5.475, 21.561], [3.432, 10.533, 21.561], [8.931, 4.632, 21.561], [6.313, 6.318, 21.561], [8.405, 9.69, 21.561], [3.695, 8.004, 21.561]]}, "run_times": ["search of a film's placings with PET-MAD (68 atoms): 37 s on 16 vCPUs (AMD EPYC).", "r²SCAN+rVV10 relaxation of a slab, 5 runs (32 to 68 atoms): 34 to 227 s each on 16 vCPUs (AMD EPYC, Intel Xeon).", "r²SCAN+rVV10 levels of a slab (68 atoms): 28 s on 16 vCPUs (AMD EPYC)."]}